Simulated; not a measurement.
{"material": "amorphous Al₇₃La₁₇Hf₁₀ oxynitride with 29% N", "family": "amorphous high-κ oxides", "design": {"base": "Al", "second": "Hf", "second_percent": 10, "third": "La", "third_percent": 17, "fourth": null, "fourth_percent": 0, "nitrogen": 29}, "nominal_atomic_percent": {"Al": 31.01, "Hf": 4.25, "La": 7.22, "N": 16.68, "O": 40.83}, "method": "One cell of this glass, which learned potentials quenched from the melt and DFT then relaxed. One cell's values scatter about the glass's. Springs kept the hot anions from pairing. So fast a quench leaves more disorder than a real glass has, and the composition may really crystallise or unmix. VASP then calculated the cells in r²SCAN+rVV10 at one k-point, without spin. A cell counts as relaxed if no force is over 0.15 eV/Å. A learned potential proposes how the ions follow a strain or a field, and directions in which it slides are pinned. That can leave one cell's modulus a fifth too high. The moduli are Voigt's averages, an upper bound. Neighbours are counted within 1.32 times the cation's usual distance to its three nearest anions, and their means are over the cations. The mean bond length averages each kind of bond's median. The formation energy is from the elements' crystals and molecules, whose runs had their own cutoff and k-meshes, with no correction. The electrons' responses are plain r²SCAN's. The spectrum is of independent electrons on a finer mesh, with the empty bands raised by HSE06's shift. Tauc's line is fitted where α is 30,000 to 200,000 per cm, and no gap is given where it ends well below the cells' lowest transitions. The index is at 633 nm, from ε∞ in a finite field, with that spectrum's dispersion.", "check_against_measurements": {"summary": "Against measurements on dense films and bulk glasses of oxides and oxynitrides, this method's mean error, and its root-mean-square error in a change, were: density 1% low and 5% (45 cases); Young's modulus 18% low and 21% (29 cases); index 1% high and 3% (34 cases); dielectric constant κ 3% low and 37% (76 cases); Tauc gap 13% low and 23% (31 cases, and 1 with no value). Over amorphous materials of all sorts, they were 1% high and 2% for 50 bond lengths, and 1% high and 13% for 53 coordination numbers. No formation energy or thermal conductivity was compared.", "properties": {"density": {"bar": "met", "least_change_taken_as_resolved": "12%"}, "Young's modulus": {"bar": "missed, with an error in a change of 21% (23% among films), against a bar of 11% and 64% for predicting no change", "least_change_taken_as_resolved": "26%"}, "refractive index": {"bar": "missed, with an error in a change of 4.1% among films, against a bar of 3.5% and 19% for predicting no change", "least_change_taken_as_resolved": "7%"}, "dielectric constant κ": {"bar": "missed, with an error in a change of 37% (45% among films), against a bar of 15% and 90% for predicting no change", "least_change_taken_as_resolved": "57%"}, "Tauc gap": {"bar": "missed, with an error in a change of 23%, against a bar of 9% and 39% for predicting no change", "least_change_taken_as_resolved": "26%"}, "mean bond length": {"bar": "missed, with an error in a change of 2.7% among films, against a bar of 2% and 22% for predicting no change", "least_change_taken_as_resolved": "4%"}, "mean coordination number": {"bar": "missed, with an error in a change of 13% (15% among films), against a bar of 10% and 69% for predicting no change", "least_change_taken_as_resolved": "17%"}}}, "atoms_in_the_cell": {"Al": 31, "Hf": 4, "La": 8, "N": 17, "O": 41}, "density_g_per_cm3": 4.622, "youngs_modulus_gpa": 132.516, "mean_coordination": 4.837, "mean_bond_length_angstrom": 2.048, "formation_energy_ev_per_atom": -2.773, "static_dielectric_constant": 15.027, "refractive_index": 1.95, "tauc_gap_ev": 4.488, "bulk_modulus_gpa": 116.69, "shear_modulus_gpa": 50.551, "electronic_dielectric_constant": 3.69, "hse06_gap_between_levels_at_gamma_ev": 3.961, "failures": [], "structure_from_the_learned_potential": {"cubic_cell_side_angstrom": 10.862, "positions_angstrom": {"Al": [[1.145, 7.761, 1.063], [7.09, 4.769, 2.505], [9.911, 6.463, 6.207], [6.996, 6.589, 4.942], [4.341, 0.694, 9.634], [6.503, 10.052, 0.417], [9.28, 8.617, 10.425], [2.306, 2.084, 10.619], [10.571, 1.415, 7.548], [7.256, 3.545, 9.379], [1.242, 1.994, 3.082], [3.449, 6.081, 1.42], [9.497, 2.774, 2.651], [3.177, 0.74, 4.556], [2.402, 10.766, 7.666], [5.556, 7.575, 2.682], [9.431, 0.709, 10.756], [4.889, 1.518, 6.62], [1.123, 10.133, 10.128], [9.134, 1.005, 4.759], [4.869, 3.651, 0.491], [2.198, 7.034, 7.005], [10.712, 3.471, 9.232], [0.069, 9.07, 7.559], [9.232, 5.834, 9.125], [7.176, 2.01, 0.95], [8.44, 8.862, 5.504], [7.158, 7.302, 7.785], [1.62, 5.463, 9.828], [1.598, 4.218, 1.277], [2.505, 7.488, 3.783]], "Hf": [[1.233, 3.85, 5.982], [10.366, 5.428, 3.524], [3.632, 8.034, 9.449], [6.337, 6.546, 10.629]], "La": [[4.189, 3.923, 3.945], [8.045, 3.648, 5.929], [4.626, 9.093, 6.058], [7.589, 0.213, 7.897], [6.382, 0.047, 3.658], [4.716, 4.884, 7.721], [10.56, 9.882, 2.808], [3.34, 10.422, 1.806]], "N": [[8.672, 10.179, 4.257], [2.832, 6.312, 8.745], [1.675, 6.083, 0.748], [8.21, 10.141, 10.526], [2.423, 0.525, 9.526], [3.963, 6.756, 3.016], [0.628, 2.968, 7.622], [3.519, 4.254, 1.527], [9.101, 1.508, 6.495], [2.733, 8.943, 7.875], [10.341, 4.791, 5.438], [8.198, 7.189, 9.804], [3.42, 0.485, 6.312], [5.926, 4.647, 10.122], [1.336, 3.615, 10.381], [0.39, 3.711, 2.613], [8.804, 7.106, 4.874]], "O": [[8.686, 6.176, 7.474], [8.941, 4.114, 9.502], [6.291, 3.388, 1.676], [8.924, 1.854, 1.223], [7.018, 8.795, 6.793], [10.287, 8.157, 1.01], [6.215, 8.008, 4.263], [2.094, 2.631, 4.574], [6.272, 0.667, 5.899], [6.59, 4.993, 4.177], [6.273, 6.251, 6.54], [4.957, 10.056, 10.327], [10.426, 1.403, 3.51], [9.367, 9.307, 6.93], [6.797, 3.503, 7.729], [5.607, 7.436, 8.823], [6.247, 0.646, 1.405], [0.054, 5.504, 9.06], [1.79, 8.639, 2.518], [4.622, 3.197, 6.171], [6.0, 8.948, 1.684], [9.996, 1.555, 9.292], [4.433, 7.049, 0.293], [1.801, 0.277, 3.531], [8.779, 4.475, 2.48], [6.612, 6.305, 1.804], [4.164, 2.202, 10.58], [10.727, 9.09, 9.332], [0.081, 10.837, 0.526], [2.153, 8.846, 10.842], [0.426, 7.416, 6.889], [4.411, 1.661, 3.621], [2.079, 1.707, 1.475], [8.144, 2.27, 3.889], [2.821, 7.775, 5.477], [0.661, 10.772, 7.335], [2.537, 5.287, 6.317], [4.149, 9.995, 3.941], [1.017, 6.556, 3.668], [7.2, 1.977, 10.089], [5.294, 1.021, 8.261]]}}, "structure_relaxed_by_dft": {"cubic_cell_side_angstrom": 10.851, "positions_angstrom": {"Al": [[1.143, 7.759, 1.063], [7.087, 4.776, 2.496], [9.9, 6.442, 6.206], [6.987, 6.585, 4.947], [4.34, 0.695, 9.632], [6.493, 10.046, 0.419], [9.269, 8.61, 10.407], [2.298, 2.083, 10.606], [10.57, 1.43, 7.542], [7.241, 3.531, 9.376], [1.24, 1.987, 3.058], [3.438, 6.083, 1.417], [9.497, 2.786, 2.641], [3.147, 0.75, 4.558], [2.394, 10.767, 7.669], [5.559, 7.565, 2.682], [9.416, 0.725, 10.746], [4.898, 1.511, 6.615], [1.117, 10.13, 10.122], [9.129, 1.012, 4.741], [4.86, 3.657, 0.483], [2.19, 7.006, 7.006], [10.698, 3.49, 9.226], [0.125, 9.047, 7.559], [9.215, 5.836, 9.114], [7.154, 2.006, 0.972], [8.463, 8.848, 5.505], [7.155, 7.307, 7.798], [1.625, 5.466, 9.813], [1.591, 4.227, 1.279], [2.518, 7.476, 3.79]], "Hf": [[1.223, 3.825, 5.953], [10.346, 5.451, 3.517], [3.619, 8.058, 9.451], [6.31, 6.564, 10.614]], "La": [[4.205, 3.892, 3.911], [8.023, 3.643, 5.924], [4.625, 9.074, 6.07], [7.609, 0.239, 7.874], [6.381, 0.014, 3.663], [4.697, 4.877, 7.707], [10.549, 9.876, 2.796], [3.364, 10.414, 1.818]], "N": [[8.67, 10.166, 4.25], [2.833, 6.317, 8.723], [1.674, 6.081, 0.745], [8.205, 10.134, 10.543], [2.425, 0.528, 9.518], [3.969, 6.751, 3.006], [0.641, 2.985, 7.618], [3.511, 4.257, 1.524], [9.11, 1.529, 6.471], [2.654, 8.93, 7.875], [10.317, 4.772, 5.423], [8.16, 7.202, 9.761], [3.418, 0.485, 6.313], [5.919, 4.661, 10.101], [1.34, 3.619, 10.366], [0.392, 3.707, 2.613], [8.806, 7.082, 4.854]], "O": [[8.668, 6.156, 7.46], [8.919, 4.115, 9.493], [6.276, 3.401, 1.677], [8.905, 1.862, 1.221], [7.031, 8.79, 6.786], [10.267, 8.137, 1.008], [6.209, 8.004, 4.266], [2.103, 2.579, 4.569], [6.282, 0.676, 5.889], [6.577, 4.998, 4.165], [6.257, 6.251, 6.547], [4.933, 10.031, 10.328], [10.415, 1.408, 3.499], [9.402, 9.274, 6.918], [6.782, 3.433, 7.725], [5.58, 7.461, 8.802], [6.207, 0.645, 1.413], [0.049, 5.506, 9.067], [1.781, 8.615, 2.532], [4.634, 3.185, 6.148], [5.989, 8.942, 1.687], [9.972, 1.562, 9.272], [4.412, 7.055, 0.289], [1.791, 0.262, 3.518], [8.777, 4.486, 2.463], [6.608, 6.308, 1.789], [4.157, 2.218, 10.545], [10.72, 9.073, 9.33], [0.073, 10.839, 0.524], [2.151, 8.849, 10.842], [0.427, 7.387, 6.871], [4.4, 1.627, 3.601], [2.086, 1.695, 1.47], [8.13, 2.27, 3.867], [2.844, 7.738, 5.487], [0.658, 10.777, 7.338], [2.526, 5.254, 6.3], [4.131, 9.959, 3.957], [1.06, 6.502, 3.692], [7.171, 1.969, 10.097], [5.291, 0.968, 8.245]]}}, "run_times": ["melt and quench on the learned potential PET-MAD-S 1.6 (with VASP's single points, to correct its pressure), 6 runs (99 to 104 atoms): 6,847 to 7,886 s each on 4 vCPUs (AMD EPYC).", "r²SCAN+rVV10 relaxation in VASP, 6 runs (99 to 104 atoms): 248 to 742 s each on 16 vCPUs (AMD EPYC, Intel Xeon).", "r²SCAN response to a field in VASP, 4 runs (101 to 104 atoms): 1,493 to 2,293 s each on 16 vCPUs (AMD EPYC).", "r²SCAN+rVV10 force constants in VASP, 4 runs (101 to 104 atoms): 491 to 892 s each on 16 vCPUs (AMD EPYC, Intel Xeon).", "r²SCAN+rVV10 elastic constants in VASP, 6 runs (99 to 104 atoms): 1,056 to 2,303 s each on 16 vCPUs (AMD EPYC, Intel Xeon).", "HSE06 levels in VASP, 4 runs (101 to 104 atoms): 118 to 301 s each on 16 vCPUs (AMD EPYC, Intel Xeon).", "r²SCAN optical spectrum in VASP, 4 runs (101 to 104 atoms): 416 to 741 s each on 16 vCPUs (AMD EPYC, Intel Xeon)."]}